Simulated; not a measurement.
{"formula": "SrCoNiAs2", "space_group": "I-4m2", "property": "magnetic ground state among collinear orders", "method": {"name": "r²SCAN", "program": "dft", "known_error": "On metals of V to Ni other than oxides and halides in our tests, it told rightly whether a magnet has a net moment or is an antiferromagnet in 82 of 96, made strong magnets' net moments 14% too large on average, and gave moments to 13 of 22 that have no magnetic order. Its competing phases and elements may have used any of our builds. Put on one zero, their energies agreed within 0.13 meV per atom in nine of ten, but about one magnetic run in fifty ended in another state."}, "notes": ["The moments are spins alone, and a site's is that within a sphere whose radius is about 0.4 of its atom's shortest bond.", "The polarisation is averaged over about 0.1 eV.", "Moments that are too large can reverse the polarisation's sign, as they do in iron.", "In our tests r²SCAN made most magnetic metals' net moments too large, a few by over half. A weak moment can be several times too large, and even a large one may not be real."], "caution": "Some of these results are doubtful; see the notes after them.", "values": {"magnetic_order": "ferromagnetic", "kind_of_order_is_decided_in_this_method": false, "net_moment_μB_per_formula_unit": 1.77, "magnetisation_T": 0.23, "site_moments_μB": {"Co": 1.37, "Ni": 0.3}, "spin_polarisation_at_fermi_level_percent": 12, "list_of_orders": [{"order": "parallel spins", "energy_meV_per_magnetic_atom": 0}, {"order": "spins opposed in all of the Co–Co pairs at 3.99 Å and half at 6.40 Å", "energy_meV_per_magnetic_atom": 5.8}, {"order": "spins opposed in none of the Co–Co pairs at 3.99 Å and all at 6.40 Å", "energy_meV_per_magnetic_atom": 12.2}, {"order": "spins opposed in 1/4 of the Co–Co pairs at 3.99 Å and 1/4 at 6.40 Å", "energy_meV_per_magnetic_atom": 25}]}, "structure": {"cell": {"a": 3.988, "c": 11.492}, "sites": [["Sr", "2a", 0, 0, 0], ["Co", "2c", 0, 0.5, 0.25], ["Ni", "2d", 0, 0.5, 0.75], ["As", "4e", 0, 0, 0.3569]], "relaxed_in": "r²SCAN", "starting_structure": "a calculated one from the Alexandria database"}, "ground_state": {"method": "r²SCAN", "program": "dft", "energy_above_hull_meV_per_atom": 0}, "notes_on_the_results": {"notes": ["By their coarse meshes of k-points, the list's energies can be several meV off.", "The magnetic order is undecided, since the lowest states are too close to rank with confidence. One of them has opposed spins and no net moment, and the values are for another.", "This is the lowest state found from seven collinear starts. The list's distances and energies, per Co, are from rougher runs with fewer k-points, on the structure relaxed from parallel spins. With the two compared states relaxed and with the full k-points, the best other state lies 2.4 meV per Co higher. The list leaves out further states, from +57 up."]}}